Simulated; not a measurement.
{"formula": "MgSnSb2", "space_group": "I-42d", "property": "band gap", "method": {"name": "HSE06, without phonons or spin–orbit coupling, but for the values that name the coupling", "program": "dft", "known_error": "In our tests on 150 semiconductors to which it gave 1 to 4 eV, HSE06 missed the measured gap by 0.3 eV on average, and was up to about 1 eV too narrow in ionic ones."}, "notes": ["The change that spin–orbit coupling makes to the gap is from HSE06 made self-consistent with it.", "In our tests on 16 gaps under 4 eV, HSE06 with the coupling was 0.2 eV narrower than measured on average, and it can be 1 eV narrower in an ionic crystal."], "structure": {"cell": {"a": 6.538, "c": 12.846}, "sites": [["Mg", "4a", 0, 0, 0], ["Sn", "4b", 0, 0, 0.5], ["Sb", "8d", 0.249, 0.25, 0.125]], "relaxed_in": "r²SCAN+rVV10", "starting_structure": "a calculated one, made by putting other elements into a structure from the Materials Project or the Crystallography Open Database and relaxing it with the learned potential PET-OMat"}, "values": {"band_gap_eV": 1.03, "gap_type": "direct", "valence_top_at": "Γ", "conduction_bottom_at": "Γ", "least_direct_gap_eV": 1.03, "band_gap_with_spin_orbit_eV": 0.81, "least_direct_gap_with_spin_orbit_eV": 0.81}, "ground_state": {"method": "r²SCAN+rVV10", "program": "dft", "energy_above_hull_meV_per_atom": 23, "band_gap_eV": 0.8, "band_gap_with_spin_orbit_eV": 0.62, "magnetic_order": "none"}, "run_times": {"this_property": ["HSE06 single point with band energies (8 atoms, 75 k-points, bands at 2 k-points): 2.5 min on 16 vCPUs (Intel Xeon).", "HSE06 single point (8 atoms, 16 k-points): 26 s on 16 vCPUs (AMD EPYC).", "HSE06+SOC single point (8 atoms, 16 k-points): 56 s on 16 vCPUs (AMD EPYC).", "Together these used 63 vCPU-minutes."]}}